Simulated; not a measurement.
{"material": "amorphous Zr₆₆Y₂₃Nb₁₁ oxide", "family": "amorphous high-κ oxides", "design": {"base": "Zr", "second": "Y", "second_percent": 23, "third": "Nb", "third_percent": 11, "fourth": null, "fourth_percent": 0, "nitrogen": 0}, "nominal_atomic_percent": {"Nb": 3.74, "O": 65.99, "Y": 7.82, "Zr": 22.45}, "method": "One cell of this glass, which learned potentials quenched from the melt and DFT then relaxed. One cell's values scatter about the glass's. Springs kept the hot anions from pairing. So fast a quench leaves more disorder than a real glass has, and the composition may really crystallise or unmix. VASP then calculated the cells in r²SCAN+rVV10 at one k-point, without spin. A cell counts as relaxed if no force is over 0.15 eV/Å. A learned potential proposes how the ions follow a strain or a field, and directions in which it slides are pinned. That can leave one cell's modulus a fifth too high. The moduli are Voigt's averages, an upper bound. Neighbours are counted within 1.32 times the cation's usual distance to its three nearest anions, and their means are over the cations. The mean bond length averages each kind of bond's median. The formation energy is from the elements' crystals and molecules, whose runs had their own cutoff and k-meshes, with no correction. The electrons' responses are plain r²SCAN's. The spectrum is of independent electrons on a finer mesh, with the empty bands raised by HSE06's shift. Tauc's line is fitted where α is 30,000 to 200,000 per cm, and no gap is given where it ends well below the cells' lowest transitions. The index is at 633 nm, from ε∞ in a finite field, with that spectrum's dispersion.", "check_against_measurements": {"summary": "Against measurements on dense films and bulk glasses of oxides and oxynitrides, this method's mean error, and its root-mean-square error in a change, were: density 1% low and 5% (45 cases); Young's modulus 18% low and 21% (29 cases); index 1% high and 3% (34 cases); dielectric constant κ 3% low and 37% (76 cases); Tauc gap 13% low and 23% (31 cases, and 1 with no value). Over amorphous materials of all sorts, they were 1% high and 2% for 50 bond lengths, and 1% high and 13% for 53 coordination numbers. No formation energy or thermal conductivity was compared.", "properties": {"density": {"bar": "met", "least_change_taken_as_resolved": "12%"}, "Young's modulus": {"bar": "missed, with an error in a change of 21% (23% among films), against a bar of 11% and 64% for predicting no change", "least_change_taken_as_resolved": "26%"}, "refractive index": {"bar": "missed, with an error in a change of 4.1% among films, against a bar of 3.5% and 19% for predicting no change", "least_change_taken_as_resolved": "7%"}, "dielectric constant κ": {"bar": "missed, with an error in a change of 37% (45% among films), against a bar of 15% and 90% for predicting no change", "least_change_taken_as_resolved": "57%"}, "Tauc gap": {"bar": "missed, with an error in a change of 23%, against a bar of 9% and 39% for predicting no change", "least_change_taken_as_resolved": "26%"}, "mean bond length": {"bar": "missed, with an error in a change of 2.7% among films, against a bar of 2% and 22% for predicting no change", "least_change_taken_as_resolved": "4%"}, "mean coordination number": {"bar": "missed, with an error in a change of 13% (15% among films), against a bar of 10% and 69% for predicting no change", "least_change_taken_as_resolved": "17%"}}}, "known_limit": "In the comparison with measurements, five of nine films with much La or Zr had a calculated κ of 1.6 to 1.8 times the measured one, though two of LaLuO₃ had a third too little. So a rise in κ that comes from adding either may not be real.", "atoms_in_the_cell": {"Nb": 4, "O": 68, "Y": 8, "Zr": 23}, "density_g_per_cm3": 5.378, "youngs_modulus_gpa": 114.229, "mean_coordination": 6.457, "mean_bond_length_angstrom": 2.161, "formation_energy_ev_per_atom": -3.598, "static_dielectric_constant": 26.464, "refractive_index": 2.164, "tauc_gap_ev": 4.669, "bulk_modulus_gpa": 111.034, "shear_modulus_gpa": 42.991, "electronic_dielectric_constant": 4.513, "hse06_gap_between_levels_at_gamma_ev": 4.394, "failures": [], "structure_from_the_learned_potential": {"cubic_cell_side_angstrom": 10.975, "positions_angstrom": {"Nb": [[3.369, 2.039, 1.238], [4.545, 4.604, 5.601], [7.944, 3.651, 0.145], [8.996, 0.331, 5.635]], "O": [[6.672, 7.47, 7.67], [4.136, 1.508, 7.888], [4.93, 9.332, 10.472], [4.705, 3.342, 0.475], [1.01, 8.289, 6.192], [4.548, 0.852, 4.884], [8.368, 2.17, 3.08], [6.767, 2.183, 7.717], [5.474, 6.634, 10.585], [6.889, 9.658, 1.166], [7.978, 9.152, 5.854], [0.23, 0.481, 8.99], [6.005, 9.074, 3.677], [8.153, 7.862, 9.756], [9.816, 8.839, 8.235], [9.538, 2.852, 8.167], [1.803, 7.804, 3.82], [3.739, 8.768, 5.37], [1.818, 5.546, 6.919], [9.82, 7.552, 4.204], [0.594, 5.897, 2.184], [0.632, 9.553, 2.425], [2.412, 4.152, 1.216], [10.75, 4.909, 5.065], [3.225, 2.707, 3.122], [4.987, 6.057, 2.144], [2.683, 6.676, 10.843], [3.991, 4.806, 9.349], [9.728, 10.853, 0.096], [1.746, 1.897, 0.062], [10.719, 10.423, 6.097], [7.148, 4.431, 9.546], [5.735, 4.02, 4.27], [5.279, 0.943, 1.81], [1.758, 9.387, 10.963], [9.177, 5.824, 7.529], [7.16, 0.913, 5.234], [9.342, 10.353, 3.986], [6.94, 3.916, 1.694], [9.846, 1.984, 5.545], [1.693, 3.374, 8.833], [3.069, 5.341, 4.418], [8.227, 4.168, 5.593], [5.781, 4.56, 7.282], [6.969, 1.924, 10.528], [9.222, 5.042, 0.527], [2.521, 10.171, 8.411], [2.778, 0.408, 1.933], [4.114, 1.117, 10.376], [7.218, 6.757, 4.682], [1.149, 2.934, 4.67], [9.199, 8.64, 2.103], [3.839, 8.516, 1.867], [4.527, 6.426, 6.217], [0.071, 3.251, 2.342], [0.253, 5.369, 9.596], [9.513, 2.541, 10.826], [3.669, 7.271, 8.399], [1.919, 10.753, 4.506], [3.539, 3.231, 6.114], [10.311, 7.595, 0.202], [1.065, 7.716, 8.8], [8.628, 0.165, 7.533], [1.599, 1.519, 6.898], [5.888, 9.997, 7.344], [7.4, 7.049, 1.952], [7.6, 10.481, 9.726], [8.838, 5.141, 3.26]], "Y": [[3.833, 9.971, 3.504], [0.782, 0.038, 0.914], [5.756, 8.262, 5.802], [0.503, 3.492, 6.846], [5.241, 2.905, 9.24], [6.301, 1.964, 3.434], [1.711, 7.814, 1.587], [0.355, 3.804, 0.153]], "Zr": [[2.545, 1.555, 5.107], [7.759, 9.191, 8.071], [9.683, 6.58, 1.98], [8.008, 8.739, 3.754], [9.17, 6.031, 5.46], [6.758, 5.489, 3.069], [1.711, 4.273, 3.209], [0.367, 9.297, 4.38], [9.721, 3.257, 3.887], [10.063, 6.996, 9.223], [7.944, 3.86, 7.52], [5.41, 6.239, 8.526], [5.625, 0.824, 6.691], [3.129, 8.765, 9.714], [5.603, 7.999, 1.174], [0.647, 9.59, 7.72], [2.554, 7.149, 5.552], [2.112, 5.739, 8.84], [8.7, 9.173, 0.249], [9.257, 1.022, 9.35], [5.896, 0.163, 0.017], [2.257, 1.394, 8.841], [4.089, 5.255, 0.491]]}}, "structure_relaxed_by_dft": {"cubic_cell_side_angstrom": 10.965, "positions_angstrom": {"Nb": [[3.322, 2.061, 1.257], [4.537, 4.607, 5.654], [7.929, 3.636, 0.145], [8.969, 0.314, 5.616]], "O": [[6.658, 7.444, 7.583], [4.132, 1.504, 7.86], [4.893, 9.305, 10.555], [4.715, 3.314, 0.539], [0.971, 8.276, 6.167], [4.521, 0.861, 4.878], [8.343, 2.141, 3.091], [6.747, 2.216, 7.677], [5.569, 6.623, 10.784], [6.917, 9.643, 1.175], [7.984, 9.144, 5.819], [0.239, 0.505, 9.03], [5.957, 9.005, 3.57], [8.127, 7.747, 9.664], [9.842, 8.905, 8.337], [9.519, 2.883, 8.178], [1.67, 7.721, 3.764], [3.671, 8.782, 5.295], [1.89, 5.577, 6.922], [9.794, 7.553, 4.128], [0.556, 5.837, 2.072], [0.644, 9.598, 2.397], [2.422, 4.139, 1.259], [10.818, 4.955, 4.993], [3.16, 2.655, 3.143], [4.99, 6.045, 2.281], [2.726, 6.653, 10.85], [4.124, 4.833, 9.452], [9.662, 10.828, 0.074], [1.722, 1.944, 0.048], [10.68, 10.411, 6.083], [7.12, 4.466, 9.53], [5.713, 3.982, 4.312], [5.24, 0.89, 1.822], [1.764, 9.389, 10.907], [9.239, 5.836, 7.488], [7.123, 0.868, 5.202], [9.322, 10.337, 3.949], [6.948, 3.919, 1.701], [9.779, 1.986, 5.586], [1.865, 3.429, 8.794], [2.997, 5.267, 4.402], [8.25, 4.191, 5.564], [5.756, 4.633, 7.291], [6.974, 1.924, 10.494], [9.188, 5.052, 0.489], [2.548, 10.179, 8.377], [2.733, 0.405, 1.882], [4.099, 1.123, 10.351], [7.242, 6.764, 4.7], [1.077, 2.895, 4.687], [9.215, 8.632, 2.025], [3.755, 8.485, 1.925], [4.479, 6.459, 5.996], [0.036, 3.208, 2.349], [0.335, 5.358, 9.549], [9.505, 2.548, 10.831], [3.872, 7.216, 8.461], [1.884, 10.756, 4.504], [3.458, 3.262, 6.142], [10.314, 7.576, 0.15], [1.17, 7.723, 8.762], [8.594, 0.176, 7.516], [1.549, 1.519, 6.928], [5.877, 9.967, 7.318], [7.413, 7.047, 2.051], [7.545, 10.422, 9.686], [8.85, 5.122, 3.259]], "Y": [[3.782, 10.027, 3.467], [0.743, 0.059, 0.839], [5.699, 8.255, 5.752], [0.558, 3.557, 6.869], [5.214, 2.896, 9.234], [6.255, 1.942, 3.43], [1.652, 7.815, 1.533], [0.339, 3.872, 0.22]], "Zr": [[2.512, 1.562, 5.137], [7.753, 9.149, 8.001], [9.639, 6.569, 1.943], [8.003, 8.719, 3.681], [9.207, 6.049, 5.421], [6.764, 5.446, 3.154], [1.644, 4.281, 3.247], [0.34, 9.297, 4.338], [9.699, 3.223, 3.908], [10.136, 6.979, 9.168], [7.935, 3.869, 7.496], [5.65, 6.251, 8.779], [5.613, 0.817, 6.674], [3.142, 8.745, 9.663], [5.577, 8.034, 1.36], [0.672, 9.594, 7.692], [2.508, 7.121, 5.465], [2.248, 5.701, 8.848], [8.674, 9.12, 0.163], [9.225, 1.018, 9.34], [5.872, 0.13, 0.023], [2.262, 1.394, 8.854], [4.11, 5.245, 0.604]]}}, "run_times": ["melt and quench on the learned potential PET-MAD-S 1.6 (with VASP's single points, to correct its pressure), 6 runs (97 to 103 atoms): 6,269 to 16,049 s each on 4 vCPUs (AMD EPYC).", "r²SCAN+rVV10 relaxation in VASP, 6 runs (97 to 103 atoms): 317 to 990 s each on 16 vCPUs (AMD EPYC).", "r²SCAN response to a field in VASP, 4 runs (100 to 103 atoms): 1,390 to 2,347 s each on 16 vCPUs (AMD EPYC, Intel Xeon).", "r²SCAN+rVV10 force constants in VASP, 4 runs (100 to 103 atoms): 513 to 996 s each on 16 vCPUs (AMD EPYC, Intel Xeon).", "r²SCAN+rVV10 elastic constants in VASP, 6 runs (97 to 103 atoms): 788 to 1,267 s each on 16 vCPUs (AMD EPYC, Intel Xeon).", "HSE06 levels in VASP, 4 runs (100 to 103 atoms): 299 to 452 s each on 16 vCPUs (AMD EPYC).", "r²SCAN optical spectrum in VASP, 4 runs (100 to 103 atoms): 656 to 1,332 s each on 16 vCPUs (AMD EPYC, Intel Xeon)."]}